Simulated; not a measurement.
{"formula": "C18H16CoN14O2", "space_group": "P-1", "property": "electric field gradients and quadrupole couplings", "method": {"name": "r²SCAN+rVV10", "program": "dft", "known_error": "In our tests on 74 crystals, none a known magnet or with a U, 83 quadrupole couplings lay typically 10% from the measured ones, but small ones can be far off, and in four salts with nearly degenerate d orbitals Fe's Mössbauer splittings were mostly 1.6 to 3 times too large."}, "notes": ["The gradients are for atoms at rest. Vzz is the tensor's principal value of largest size. A coupling is the size of eQVzz/h, for the isotope's tabulated quadrupole moment Q (Stone, IAEA, INDC(NDS)-0833, 2021). A site's number counts its element's sites in the structure's order.", "The gradients are those of the magnetic state, whose order, uneven filling of the orbitals or slight distortion can give a site a gradient or an asymmetry that the structure's symmetry forbids. Where it makes a site's atoms differ, the largest is given. An NQR line leaves out the hyperfine field of that order, which would split it.", "Our tests had no ²H, and no ¹⁴N in a molecule. Where water or a CH₃, NH₃ or NH₄ group turns, a measured coupling is an average, and can be far smaller.", "The remaining notes are on the crystal's structure and ground state.", "Without a U, the gap in r²SCAN+rVV10 of a compound with moments on an open d shell can be several times too narrow.", "r²SCAN+rVV10 can choose the wrong magnetic order, or give one to a crystal that really has none."], "caution": "Some of these results are doubtful; see the notes after them.", "structure": {"cell": {"a": 5.679, "b": 7.476, "c": 11.624, "alpha": 90.5, "beta": 90.03, "gamma": 87.96}, "sites": [["Co", "1a", 0, 0, 0], ["C", "2i", 0.0116, 0.141, 0.7539], ["C", "2i", 0.0162, 0.6575, 0.664], ["C", "2i", 0.076, 0.2022, 0.5452], ["C", "2i", 0.1447, 0.7163, 0.4721], ["C", "2i", 0.1895, 0.6442, 0.5797], ["C", "2i", 0.1962, 0.2558, 0.3628], ["C", "2i", 0.2405, 0.6257, 0.9643], ["C", "2i", 0.339, 0.0343, 0.681], ["C", "2i", 0.4108, 0.4359, 0.8342], ["O", "2i", 0.2698, 0.1475, 0.0768], ["N", "2i", 0.1301, 0.058, 0.8353], ["N", "2i", 0.1366, 0.1286, 0.6541], ["N", "2i", 0.1975, 0.766, 1.0059], ["N", "2i", 0.2437, 0.1859, 0.4661], ["N", "2i", 0.2822, 0.4646, 0.9262], ["N", "2i", 0.3379, 0.9898, 0.7895], ["N", "2i", 0.4777, 0.6037, 0.247], ["H", "2i", 0.042, 0.6024, 0.749], ["H", "2i", 0.157, 0.7884, 0.2355], ["H", "2i", 0.2752, 0.7051, 0.4043], ["H", "2i", 0.3073, 0.2496, 0.0297], ["H", "2i", 0.3348, 0.2429, 0.2988], ["H", "2i", 0.3575, 0.577, 0.5979], ["H", "2i", 0.4161, 0.0981, 0.1111], ["H", "2i", 0.4744, 0.0016, 0.6182]], "relaxed_in": "r²SCAN+rVV10", "starting_structure": "a measured one from the Crystallography Open Database"}, "values": {"sites": {"Co": {"Vzz_1e21_V_per_m2": -12.6, "asymmetry": 0.93, "Vzz_axis": "at 46° to its shortest bond (to N)", "isotope": "59Co", "quadrupole_coupling_size_MHz": 128, "highest_NQR_line_MHz": 24.8}, "C1": {"Vzz_1e21_V_per_m2": -2.72, "asymmetry": 0.04}, "C2": {"Vzz_1e21_V_per_m2": 3.01, "asymmetry": 0.07}, "C3": {"Vzz_1e21_V_per_m2": -2.6, "asymmetry": 0.24}, "C4": {"Vzz_1e21_V_per_m2": 2.7, "asymmetry": 0.39}, "C5": {"Vzz_1e21_V_per_m2": 3.98, "asymmetry": 0.06}, "C6": {"Vzz_1e21_V_per_m2": 3.15, "asymmetry": 0.74}, "C7": {"Vzz_1e21_V_per_m2": -2.72, "asymmetry": 0.01}, "C8": {"Vzz_1e21_V_per_m2": -2.83, "asymmetry": 0.04}, "C9": {"Vzz_1e21_V_per_m2": -2.57, "asymmetry": 0.11}, "O": {"Vzz_1e21_V_per_m2": -13.8, "asymmetry": 0.74, "isotope": "17O", "quadrupole_coupling_size_MHz": 8.56, "highest_NQR_line_MHz": 2.36}, "N1": {"Vzz_1e21_V_per_m2": -7.19, "asymmetry": 0.75, "isotope": "14N", "quadrupole_coupling_size_MHz": 3.55, "highest_NQR_line_MHz": 3.33}, "N2": {"Vzz_1e21_V_per_m2": -4.46, "asymmetry": 0.15, "isotope": "14N", "quadrupole_coupling_size_MHz": 2.21, "highest_NQR_line_MHz": 1.74}, "N3": {"Vzz_1e21_V_per_m2": 2.64, "asymmetry": 0.94, "isotope": "14N", "quadrupole_coupling_size_MHz": 1.31, "highest_NQR_line_MHz": 1.29}, "N4": {"Vzz_1e21_V_per_m2": -9.19, "asymmetry": 0.15, "isotope": "14N", "quadrupole_coupling_size_MHz": 4.54, "highest_NQR_line_MHz": 3.58}, "N5": {"Vzz_1e21_V_per_m2": 7.98, "asymmetry": 0.46, "isotope": "14N", "quadrupole_coupling_size_MHz": 3.95, "highest_NQR_line_MHz": 3.41}, "N6": {"Vzz_1e21_V_per_m2": -8.43, "asymmetry": 0.62, "isotope": "14N", "quadrupole_coupling_size_MHz": 4.17, "highest_NQR_line_MHz": 3.77}, "N7": {"Vzz_1e21_V_per_m2": -4.47, "asymmetry": 0.53, "isotope": "14N", "quadrupole_coupling_size_MHz": 2.21, "highest_NQR_line_MHz": 1.95}, "H1": {"Vzz_1e21_V_per_m2": 2.91, "asymmetry": 0.05, "isotope": "2H", "quadrupole_coupling_size_MHz": 0.201, "highest_NQR_line_MHz": 0.154}, "H2": {"Vzz_1e21_V_per_m2": 2.63, "asymmetry": 0.09, "isotope": "2H", "quadrupole_coupling_size_MHz": 0.182, "highest_NQR_line_MHz": 0.14}, "H3": {"Vzz_1e21_V_per_m2": 2.7, "asymmetry": 0.09, "isotope": "2H", "quadrupole_coupling_size_MHz": 0.186, "highest_NQR_line_MHz": 0.144}, "H4": {"Vzz_1e21_V_per_m2": 3.83, "asymmetry": 0.11, "isotope": "2H", "quadrupole_coupling_size_MHz": 0.264, "highest_NQR_line_MHz": 0.206}, "H5": {"Vzz_1e21_V_per_m2": 2.78, "asymmetry": 0.08, "isotope": "2H", "quadrupole_coupling_size_MHz": 0.192, "highest_NQR_line_MHz": 0.148}, "H6": {"Vzz_1e21_V_per_m2": 2.79, "asymmetry": 0.03, "isotope": "2H", "quadrupole_coupling_size_MHz": 0.193, "highest_NQR_line_MHz": 0.146}, "H7": {"Vzz_1e21_V_per_m2": 3.31, "asymmetry": 0.13, "isotope": "2H", "quadrupole_coupling_size_MHz": 0.228, "highest_NQR_line_MHz": 0.179}, "H8": {"Vzz_1e21_V_per_m2": 2.72, "asymmetry": 0.08, "isotope": "2H", "quadrupole_coupling_size_MHz": 0.188, "highest_NQR_line_MHz": 0.145}}}, "ground_state": {"method": "r²SCAN+rVV10", "program": "dft", "energy_above_hull_meV_per_atom": 248, "magnetic_order": "ferromagnetic", "kind_of_order_is_decided_in_this_method": false}, "notes_on_the_results": {"notes": ["By Löwdin's projections, Co's d orbitals hold 7.23 electrons, and dxy + dx²−y² − (dxz + dyz)/2 − dz² is −0.42, with z along the axis of Vzz. These counts move charge from anions to cations, so they compare only between sites with like neighbours, and to about 0.03 electron. A positive imbalance makes Vzz more positive, but uneven p orbitals, which aren't counted, often outweigh it.", "Where the asymmetry is near 1, Vzz's sign and axis say little.", "The remaining notes are on the crystal's structure and ground state.", "Its volume ends 6% smaller than in the measured structure from which it began. The calculation leaves out thermal and zero-point expansion.", "The magnetic order is undecided, since the lowest states are too close to rank with confidence."]}, "run_times": {"this_property": ["r²SCAN+rVV10 single point with electric field gradients (51 atoms, 96 k-points, spin-polarised): 68 s on 16 vCPUs (AMD EPYC).", "r²SCAN+rVV10 single point (51 atoms, 96 k-points, spin-polarised): 1.7 min on 16 vCPUs (AMD EPYC).", "Together these used 46 vCPU-minutes."]}}